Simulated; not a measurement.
{"formula": "Y6CoIr", "space_group": "Pmc2_1", "property": "relaxed structure and formation energy", "method": {"name": "r²SCAN", "program": "dft", "known_error": "On magnetic metals in our tests, it missed measured formation enthalpies by 0.08 eV per atom and volumes by 2% on average. Its competing phases and elements may have used any of our builds. Put on one zero, their energies agreed within 0.13 meV per atom in nine of ten, but about one magnetic run in fifty ended in another state."}, "notes": ["A learned potential took the relaxation's first steps, and DFT finished it. No distortion of lower symmetry was looked for, except any that an order of spins or orbitals brings, so the crystal may be unstable against one.", "The values with spin–orbit coupling rest on a further run, with no atom moved and the spins started along c. All the others leave it out.", "The hull is built from a list of measured and predicted phases of these elements, in the same method. Most of those were relaxed by a learned potential and then loosely by DFT, which in a few left the potential's cell as it was.", "In our tests the cohesive energies of 22 transition metals missed by 0.4 eV per atom on average, and a compound carries its elements' errors in proportion.", "The states at the Fermi level are averaged over about 0.1 eV.", "A label such as Y1 counts that element's sites, in the structure's order.", "The formation energy is relative to hcp Y (ferromagnetic in r²SCAN, unlike the real metal; the moments lower that metal by about 40 meV per Y atom), ferromagnetic fcc Co (lower in r²SCAN than its usual form) and fcc Ir.", "Our list of phases has no other structure of this formula, so none was compared.", "r²SCAN puts the magnetic metals Cr, Fe and Co too low in energy beside many of their compounds, so one that has been made can seem unstable, most of all where that element is among its competing phases. In our tests, the formation energies of CoSb, Co₂P, Zr₂Co, HfCo₂, FeGe, FeSi and Cr₃Si lay about 0.1 to 0.2 eV per atom above measured ones, but those of Pt's alloys with Cr or Fe (CrPt₃, FePt, FePt₃ and Fe₃Pt) lay about as far below.", "r²SCAN can give a metal moments that are too large, or that the real one lacks, and can choose the wrong order."], "values": {"formation_energy_eV_per_atom": -0.311, "energy_above_hull_meV_per_atom": 18, "cohesive_energy_eV_per_atom": 4.88, "band_gap_eV": 0.0, "states_at_fermi_level_per_eV_per_atom": 0.96, "unenhanced_sommerfeld_coefficient_mJ_per_K2_per_mol_of_atoms": 2.27, "density_g_per_cm3": 6.07, "volume_Å3_per_atom": 26.85, "magnetic_order": "antiferromagnetic", "kind_of_order_is_decided_in_this_method": true, "net_moment_μB_per_formula_unit": 0.0, "formation_energy_with_spin_orbit_eV_per_atom": -0.308, "band_gap_with_spin_orbit_eV": 0.0, "states_at_fermi_level_with_spin_orbit_per_eV_per_atom": 0.94, "dimensions_of_bonding": 3, "is_polar": true, "nearest_neighbours_Å": {"Y–Co": 2.69, "Y–Ir": 2.72}, "neighbours": {"Y1": "2 Co at 2.69 and 2.83 Å (138° apart) and 6 Y (2 at 3.51, 2 at 3.55 and 2 at 3.59 Å)", "Y2": "2 Ir at 2.72 and 2.83 Å (137° apart) and 8 Y at 3.53 to 3.72 Å", "Y3": "2 Co at 2.81 and 2.92 Å (103° apart), 1 Ir at 3.33 Å and 10 Y at 3.41 to 3.73 Å", "Y4": "2 Ir at 2.84 and 2.92 Å (102° apart), 1 Co at 3.30 Å and 10 Y at 3.48 to 3.72 Å", "Co": "8 Y (6 at 2.69 to 2.92 and 2 at 3.30 Å)", "Ir": "8 Y (6 at 2.72 to 2.92 and 2 at 3.33 Å)"}, "lowest_mixture_of_other_formulas": [{"formula": "Y5Ir2", "space_group": "C2/c", "share_of_atoms": 0.438, "formation_energy_eV_per_atom": -0.685, "structure_is_from": "the Materials Project"}, {"formula": "Y", "share_of_atoms": 0.312}, {"formula": "YCo", "space_group": "R-3m", "share_of_atoms": 0.25, "formation_energy_eV_per_atom": -0.116, "structure_is_from": "the Materials Project"}], "energy_above_that_mixture_meV_per_atom": 18}, "structure": {"cell": {"a": 9.387, "b": 6.409, "c": 7.141}, "sites": [["Y", "2a", 0, 0.1162, 0], ["Y", "2b", 0.5, 0.3843, 0.0825], ["Y", "4c", 0.1819, 0.4274, 0.3704], ["Y", "4c", 0.3144, 0.0712, 0.7177], ["Co", "2a", 0, 0.2899, 0.6573], ["Ir", "2b", 0.5, 0.2086, 0.4293]], "relaxed_in": "r²SCAN", "before_relaxation": {"source": "a guess, made by putting other elements into another crystal's structure, and relaxing or resizing it with learned potentials", "space_group": "Pmc2_1", "cell": {"a": 9.415, "b": 6.337, "c": 7.118}, "sites": [["Y", "2a", 0, 0.1115, 0], ["Y", "2b", 0.5, 0.3844, 0.0863], ["Y", "4c", 0.1799, 0.4283, 0.3762], ["Y", "4c", 0.3134, 0.0715, 0.721], ["Co", "2a", 0, 0.2843, 0.6608], ["Ir", "2b", 0.5, 0.2047, 0.4333]]}}, "notes_on_the_results": {"notes": ["The relaxed crystal is itself among the listed phases, one built by analogy with a form of Y₆CoNi."]}, "run_times": {"relaxation_and_ground_state": ["The learned potential PET-OMat, first guess at the structure, which DFT may not use (16 atoms): 9 s on 4 vCPUs (AMD EPYC).", "r²SCAN single point, 2 runs (16 atoms): 27 s (96 k-points, light settings) and 77 s (24 k-points, spin-polarised) on 4 vCPUs (AMD EPYC).", "r²SCAN single point, 17 runs (spin-polarised): from 35 s (16 atoms, 96 k-points, light settings) to 2.6 min (16 atoms, 240 k-points) on 16 vCPUs (AMD EPYC), summing to 21 min.", "r²SCAN relaxation, 2 runs (16 atoms, 96 k-points, spin-polarised): 97 s (4 steps) and 2.1 min (6 steps) on 16 vCPUs (AMD EPYC).", "r²SCAN single point with band energies (16 atoms, 240 k-points, bands at 168 k-points, spin-polarised): 2.6 min on 16 vCPUs (AMD EPYC).", "r²SCAN single point with density of states (16 atoms, 54 k-points, 432-point k-mesh for the density of states, spin-polarised): 61 s on 16 vCPUs (AMD EPYC).", "r²SCAN+SOC single point with density of states (16 atoms, 54 k-points, 432-point k-mesh for the density of states): 3.3 min on 16 vCPUs (AMD EPYC).", "Together these used 8.4 vCPU-hours."]}}